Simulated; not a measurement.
{"material": "amorphous Hf₆₉La₂₆Zr₅ oxynitride with 7% N", "family": "amorphous high-κ oxides", "design": {"base": "Hf", "second": "La", "second_percent": 26, "third": "Zr", "third_percent": 5, "fourth": null, "fourth_percent": 0, "nitrogen": 7}, "nominal_atomic_percent": {"Hf": 24.58, "La": 9.26, "N": 4.51, "O": 59.87, "Zr": 1.78}, "method": "The learned potential PET-MAD-S 1.6 cooled 6 melts of about 101 atoms (starting temperature 4200 to 4500 K) at 93 to 99 K/ps, with its pressure corrected to DFT's, to 45% of their starting temperature, and then to 300 K in a few ps. r²SCAN+rVV10 then relaxed each glass's atoms and volume at 0 K. Springs kept the hot anions from pairing. So fast a quench leaves more disorder than a real glass has, and the composition may really crystallise or unmix. VASP then calculated the cells in r²SCAN+rVV10 at one k-point, without spin. A cell counts as relaxed if no force is over 0.15 eV/Å. A learned potential proposes how the ions follow a strain or a field, and directions in which it slides are pinned. That can leave one cell's modulus a fifth too high. The moduli are Voigt's averages, an upper bound. Neighbours are counted within 1.32 times the cation's usual distance to its three nearest anions, and their means are over the cations. The mean bond length averages each kind of bond's median. The formation energy is from the elements' crystals and molecules, whose runs had their own cutoff and k-meshes, with no correction. The electrons' responses are plain r²SCAN's. The spectrum is of independent electrons on a finer mesh, with the empty bands raised by HSE06's shift. Tauc's line is fitted where α is 30,000 to 200,000 per cm, and no gap is given where it ends well below the cells' lowest transitions. The index is at 633 nm, from ε∞ in a finite field, with that spectrum's dispersion.", "check_against_measurements": {"summary": "Against measurements on dense films and bulk glasses of oxides and oxynitrides, this method's mean error, and its root-mean-square error in a change, were: density 1% low and 5% (45 cases); Young's modulus 18% low and 21% (29 cases); index 1% high and 3% (34 cases); dielectric constant κ 3% low and 37% (76 cases); Tauc gap 13% low and 23% (31 cases, and 1 with no value). Over amorphous materials of all sorts, they were 1% high and 2% for 50 bond lengths, and 1% high and 13% for 53 coordination numbers. No formation energy or thermal conductivity was compared.", "properties": {"density": {"bar": "met", "least_change_taken_as_resolved": "12%"}, "Young's modulus": {"bar": "missed, with an error in a change of 21% (23% among films), against a bar of 11% and 64% for predicting no change", "least_change_taken_as_resolved": "26%"}, "refractive index": {"bar": "missed, with an error in a change of 4.1% among films, against a bar of 3.5% and 19% for predicting no change", "least_change_taken_as_resolved": "7%"}, "dielectric constant κ": {"bar": "missed, with an error in a change of 37% (45% among films), against a bar of 15% and 90% for predicting no change", "least_change_taken_as_resolved": "57%"}, "Tauc gap": {"bar": "missed, with an error in a change of 23%, against a bar of 9% and 39% for predicting no change", "least_change_taken_as_resolved": "26%"}, "mean bond length": {"bar": "missed, with an error in a change of 2.7% among films, against a bar of 2% and 22% for predicting no change", "least_change_taken_as_resolved": "4%"}, "mean coordination number": {"bar": "missed, with an error in a change of 13% (15% among films), against a bar of 10% and 69% for predicting no change", "least_change_taken_as_resolved": "17%"}}}, "density_g_per_cm3": {"mean": 8.232, "standard_error": 0.063, "cells": 6}, "youngs_modulus_gpa": {"mean": 121.032, "standard_error": 5.809, "cells": 6}, "refractive_index": {"mean": 2.104, "standard_error": 0.004, "cells": 4}, "static_dielectric_constant": {"mean": 19.537, "standard_error": 0.948, "cells": 4}, "tauc_gap_ev": {"mean": 4.549, "standard_error": 0.095, "cells": 4}, "mean_coordination": {"mean": 6.352, "standard_error": 0.059, "cells": 6}, "mean_bond_length_angstrom": {"mean": 2.226, "standard_error": 0.005, "cells": 6}, "formation_energy_ev_per_atom": {"mean": -3.585, "standard_error": 0.01, "cells": 6}, "reuss_lower_bound_on_youngs_modulus_gpa": 110.233, "neighbours": {"Hf": {"N": {"number": 0.53, "median_distance_angstrom": 2.115}, "O": {"number": 5.463, "median_distance_angstrom": 2.092}}, "La": {"N": {"number": 0.446, "median_distance_angstrom": 2.637}, "O": {"number": 6.964, "median_distance_angstrom": 2.526}}, "N": {"Hf": {"number": 2.821, "median_distance_angstrom": 2.115}, "La": {"number": 0.893, "median_distance_angstrom": 2.637}, "Zr": {"number": 0.214, "median_distance_angstrom": 2.097}}, "O": {"Hf": {"number": 2.249, "median_distance_angstrom": 2.092}, "La": {"number": 1.077, "median_distance_angstrom": 2.526}, "Zr": {"number": 0.16, "median_distance_angstrom": 2.085}}, "Zr": {"N": {"number": 0.545, "median_distance_angstrom": 2.097}, "O": {"number": 5.273, "median_distance_angstrom": 2.085}}}, "spectrum": {"note": "Near and below the gap it includes the defect states that so fast a quench leaves.", "photon_energy_ev": [3.5, 4.0, 4.5, 5.0, 5.5, 6.0, 6.5, 7.0, 7.5], "epsilon_2": [0.0, 0.0, 0.004, 0.207, 0.737, 1.604, 2.823, 4.016, 4.917]}, "notes_on_the_results": {"remarks": ["HSE06's highest filled and lowest empty levels at Γ, which may be a defect's, lie 4.22, 4.46, 4.66, 4.47 eV apart in the cells. It puts the six levels on each side of the gap 0.98 eV further apart, on average, than r²SCAN does.", "Tauc's line is fitted to the cells' mean r²SCAN spectrum of independent electrons, raised by that much, where α is 30,000 to 200,000 cm⁻¹. α first reaches 10,000 cm⁻¹ at 4.90 eV and 100,000 cm⁻¹ at 5.65 eV.", "The cells' own indices are 2.094, 2.114, 2.100, 2.106, and those cells' mean density is 8.162 g/cm³."]}, "run_times": ["melt and quench on the learned potential PET-MAD-S 1.6 (with VASP's single points, to correct its pressure), 6 runs (101 atoms): 7,143 to 11,979 s each on 4 vCPUs (AMD EPYC).", "r²SCAN+rVV10 relaxation in VASP, 6 runs (101 atoms): 568 to 5,389 s each on 16 vCPUs (AMD EPYC, Intel Xeon).", "r²SCAN response to a field in VASP, 4 runs (101 atoms): 2,280 to 4,206 s each on 16 vCPUs (AMD EPYC).", "r²SCAN+rVV10 force constants in VASP, 4 runs (101 atoms): 555 to 1,772 s each on 16 vCPUs (AMD EPYC, Intel Xeon).", "r²SCAN+rVV10 elastic constants in VASP, 6 runs (101 atoms): 830 to 2,378 s each on 16 vCPUs (AMD EPYC, Intel Xeon).", "HSE06 levels in VASP, 4 runs (101 atoms): 349 to 986 s each on 16 vCPUs (AMD EPYC, Intel Xeon).", "r²SCAN optical spectrum in VASP, 4 runs (101 atoms): 990 to 1,593 s each on 16 vCPUs (AMD EPYC)."]}